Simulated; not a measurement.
{"formula": "Sr12Bi4PN3", "space_group": "Im-3m", "property": "phonon spectrum", "method": {"name": "harmonic phonons by finite displacements in r²SCAN+rVV10", "program": "Our DFT code for the forces and phonopy 4.13 for the interpolation, with our own scripts for the force constants and sums", "known_error": "In our tests of r²SCAN, 11 of 136 crystals with a measured structure had an imaginary mode, and in 7 crystals whose lowest mode was at 20i to 73i cm⁻¹, VASP's lay within 9 cm⁻¹ of it."}, "notes": ["The force constants are from frozen waves at 3 distinct wavevectors, on a superlattice that is at least 18 Å across.", "The LO–TO splitting is from Born charges and ε∞ found by perturbation theory in our DFT code with r²SCAN.", "The optical frequencies at Γ are without the shift of the longitudinal modes.", "The zone's boundary is listed only where a wave doubles the cell.", "The dispersion's lines are in the reciprocal axes of the conventional cell, and run from Γ up to the wave that doubles the primitive cell. A point with * is interpolated, which is least sure for the lowest branches, and can make a real mode imaginary. At ζ = 0 the longitudinal modes have their shift for that direction.", "A negative frequency is an imaginary one.", "The vibrations are calculated without spin–orbit coupling, which can shift them with such heavy atoms.", "The remaining notes are on the crystal's structure and ground state.", "The ground state's two gaps alone don't show whether spin–orbit coupling has inverted the bands.", "Without spin–orbit coupling, the gap in r²SCAN+rVV10 of a compound of Pb, Bi or Po can be far wider than the real one, as it is in PbTe and Bi₂Te₃.", "With spin–orbit coupling a gap in r²SCAN+rVV10 is usually too narrow, unless the bands are inverted, so it needn't be nearer the real one than the gap without."], "caution": "Some of these results are doubtful; see the notes after them.", "structure": {"cell": {"a": 10.656}, "sites": [["Sr", "12d", 0.25, 0, 0.5], ["Sr", "12e", 0.2653, 0, 0], ["Bi", "8c", 0.25, 0.25, 0.25], ["P", "2a", 0, 0, 0], ["N", "6b", 0, 0.5, 0.5]], "relaxed_in": "r²SCAN+rVV10", "starting_structure": "a calculated one from the Alexandria database"}, "values": {"has_imaginary_modes": true, "most_imaginary_frequency_cm-1": -18, "most_imaginary_at": "Γ", "highest_frequency_cm-1": 439, "optical_frequencies_at_gamma_cm-1": [-18, -18, -18, 52, 52, 55, 59, 59, 59, 59, 59, 59, 61, 61, 61, 69, 69, 69, 71, 71, 71, 73, 73, 73, 84, 84, 84, 90, 90, 90, 99, 120, 120, 120, 137, 137, 141, 141, 141, 142, 142, 142, 200, 200, 200, 208, 208, 217, 294, 294, 294, 317, 317, 317, 413, 413, 413], "highest_longitudinal_frequency_at_gamma_cm-1": 430, "frequencies_at_zone_boundary_cm-1": {"H": [-11, -11, -11, 48, 48, 48, 50, 50, 50, 51, 51, 51, 56, 56, 56, 60, 60, 60, 64, 66, 66, 75, 75, 75, 76, 76, 76, 91, 91, 91, 106, 106, 106, 117, 117, 118, 118, 118, 132, 132, 132, 135, 135, 135, 157, 189, 189, 213, 213, 213, 223, 299, 299, 299, 351, 351, 351, 429, 429, 429], "N": [34, 38, 38, 39, 41, 42, 43, 44, 46, 53, 55, 56, 56, 57, 57, 57, 58, 60, 61, 62, 62, 65, 68, 73, 75, 75, 79, 80, 90, 98, 104, 112, 113, 114, 117, 120, 122, 122, 125, 128, 134, 136, 142, 166, 167, 183, 183, 207, 208, 269, 273, 293, 296, 297, 302, 315, 331, 414, 418, 436]}, "dispersion_cm-1": {"(ζ, 0, 0)": {"ζ = 0": [-18, -18, -18, 0, 0, 0, 52, 52, 55, 59, 59, 59, 59, 59, 60, 61, 61, 69, 69, 69, 71, 71, 71, 73, 73, 73, 83, 84, 84, 84, 90, 90, 90, 99, 120, 120, 124, 137, 137, 141, 141, 141, 141, 141, 141, 200, 200, 208, 208, 217, 249, 294, 294, 308, 317, 317, 317, 413, 413, 430], "ζ = 1/2*": [-13, 33, 33, 37, 37, 41, 41, 51, 51, 52, 56, 56, 57, 58, 58, 60, 60, 61, 61, 62, 65, 65, 71, 74, 76, 78, 78, 83, 83, 89, 98, 108, 108, 109, 118, 123, 123, 129, 132, 132, 137, 138, 138, 140, 168, 181, 199, 207, 207, 214, 274, 296, 296, 301, 313, 333, 333, 419, 419, 431], "ζ = 1": [-11, -11, -11, 48, 48, 48, 50, 50, 50, 51, 51, 51, 56, 56, 56, 60, 60, 60, 64, 66, 66, 75, 75, 75, 76, 76, 76, 91, 91, 91, 106, 106, 106, 117, 117, 118, 118, 118, 132, 132, 132, 135, 135, 135, 157, 189, 189, 213, 213, 213, 223, 299, 299, 299, 351, 351, 351, 429, 429, 429]}, "(ζ, ζ, 0)": {"ζ = 0": [-18, -18, -18, 0, 0, 0, 52, 52, 55, 59, 59, 59, 59, 59, 60, 61, 61, 69, 69, 69, 71, 71, 71, 73, 73, 73, 83, 84, 84, 84, 90, 90, 90, 99, 120, 120, 124, 137, 137, 141, 141, 141, 141, 141, 141, 200, 200, 208, 208, 217, 249, 294, 294, 308, 317, 317, 317, 413, 413, 430], "ζ = 1/4*": [13, 14, 23, 25, 28, 39, 51, 53, 55, 56, 58, 58, 58, 59, 59, 59, 60, 61, 61, 62, 65, 68, 71, 72, 73, 77, 77, 82, 87, 92, 95, 95, 99, 107, 119, 123, 124, 133, 135, 136, 136, 140, 140, 149, 150, 198, 200, 204, 211, 225, 267, 295, 297, 306, 309, 315, 324, 413, 416, 433], "ζ = 1/2": [34, 38, 38, 39, 41, 42, 43, 44, 46, 53, 55, 56, 56, 57, 57, 57, 58, 60, 61, 62, 62, 65, 68, 73, 75, 75, 79, 80, 90, 98, 104, 112, 113, 114, 117, 120, 122, 122, 125, 128, 134, 136, 142, 166, 167, 183, 183, 207, 208, 269, 273, 293, 296, 297, 302, 315, 331, 414, 418, 436]}, "(ζ, ζ, ζ)": {"ζ = 0": [-18, -18, -18, 0, 0, 0, 52, 52, 55, 59, 59, 59, 59, 59, 60, 61, 61, 69, 69, 69, 71, 71, 71, 73, 73, 73, 83, 84, 84, 84, 90, 90, 90, 99, 120, 120, 124, 137, 137, 141, 141, 141, 141, 141, 141, 200, 200, 208, 208, 217, 249, 294, 294, 308, 317, 317, 317, 413, 413, 430], "ζ = 1/2*": [34, 34, 34, 40, 40, 40, 46, 46, 46, 51, 51, 57, 57, 57, 57, 57, 57, 59, 59, 59, 59, 61, 61, 61, 88, 88, 88, 99, 99, 99, 103, 103, 114, 114, 114, 118, 123, 123, 123, 128, 128, 128, 167, 167, 176, 176, 176, 192, 273, 273, 273, 286, 286, 286, 310, 310, 310, 413, 413, 439], "ζ = 1": [-11, -11, -11, 48, 48, 48, 50, 50, 50, 51, 51, 51, 56, 56, 56, 60, 60, 60, 64, 66, 66, 75, 75, 75, 76, 76, 76, 91, 91, 91, 106, 106, 106, 117, 117, 118, 118, 118, 132, 132, 132, 135, 135, 135, 157, 189, 189, 213, 213, 213, 223, 299, 299, 299, 351, 351, 351, 429, 429, 429]}}, "density_of_states": {"bin_width_cm-1": 25, "percent_of_modes": [2, 11, 29, 10, 12, 10, 3, 3, 4, 1, 1, 4, 5, 2, 0, 0, 3, 2], "percent_imaginary": 0.4}, "mean_frequency_cm-1": null, "zero_point_energy_meV_per_atom": null, "vibrational_entropy_J_per_K_mol_atoms": null, "isochoric_heat_capacity_J_per_K_mol_atoms": null}, "ground_state": {"method": "r²SCAN+rVV10", "program": "our DFT code", "energy_above_hull_meV_per_atom": 39, "magnetic_order": "none"}, "notes_on_the_results": {"notes": ["There are imaginary modes at 2 of the 3 wavevectors that were calculated. The lowest calculated mode is 18i cm⁻¹ at Γ. It has 100% of its kinetic energy on Sr. Sr moves furthest. So the crystal would probably distort at 0 K, unless zero-point motion prevents it. Heat can make such a structure stable, which harmonic phonons can't show.", "The sums over the modes don't count as values, since they need every mode to be real. With every imaginary mode, which is 0.4% of all, taken as a real one of the same size, the sums over the zone give a mean frequency of 135 cm⁻¹, a zero-point energy of 25.0 meV per atom, and at 298 K an entropy of 43.4 and a heat capacity of 23.7 J/(K·mol of atoms). The lowest gap in the spectrum runs from 351 to 413 cm⁻¹."]}, "run_times": {"this_property": ["Our DFT code, r²SCAN+rVV10 single point, 20 runs: from 14 s (20 atoms, 128 k-points) to 4.5 min (40 atoms, 64 k-points) on 16 vCPUs (AMD EPYC), summing to 41 min.", "Our DFT code, r²SCAN DFPT permittivity and Born charges with their ground state (20 atoms, 4×4×4 k-mesh, 8×8×8 k-mesh for the density and further k-points of its own for the field's response): 4.5 min on 16 vCPUs (AMD EPYC).", "phonopy, phonon spectrum and thermal properties from given force constants (20 atoms): 2 s on 4 vCPUs (AMD EPYC).", "phonopy, phonon density of states from given force constants (20 atoms): 2 s on 4 vCPUs (AMD EPYC).", "phonopy, phonon dispersion from given force constants (20 atoms): 2 s on 4 vCPUs (AMD EPYC).", "Together these used 12 vCPU-hours."]}}